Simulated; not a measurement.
{"material": "amorphous SiO₂/largely crystalline HfO₂ with an oxide layer of 75% Gd and 25% Ra", "family": "dipole layers between amorphous silica and largely crystalline hafnia", "design": {"dopant": "Gd", "codopant": "Ra", "share": 25}, "added_cations_1e14_per_cm2": {"Gd": 5.44, "Ra": 1.81}, "method": "Learned potentials made this structure. NEP89 quenched the two films, and PET-MAD relaxed them, and then, with every mass set to 25 u, melted the middle of the stack at 5000 K, held it at 3200 K for 4.5 ps, cooled it to 1400 K in 9 ps and then to 100 K, and relaxed it. r²SCAN in VASP at 420 eV (PAW, Γ point, dipole correction) then relaxed it for up to 12 steps, towards 0.12 eV/Å. Atoms tagged 0 stayed where the potentials put them, and those tagged 2 moved as one body. A threshold shift is the vacuum step of a blank, which is the same stack with a layer of HfO₂, less this stack's. The learned potential is poor for open 4f shells, so it melted Y in place of Gd, and only the DFT relaxation tells the two apart. There Gd is trivalent, with its 4f electrons held in the core, so their levels are left out of the gap. Our DFT code has no PAW file of Eu, Gd or Yb with 4f in the core, so VASP calculated these cells. The undoped ones are our DFT code's.", "check_against_measurements": "This method missed its check: for six elements, differences between mean shifts were 0.32 V off, where 0.25 was allowed and predicting no change gives 0.44. That supports a large change's direction, and not its size. The other quantities are unchecked. Measured with Gd alone, in other stacks: about −0.35 V from a cap of unknown dose, though +0.11 V without the gate's silicon overlayer (Caraveo-Frescas et al., Applied Physics Letters, 2012). No measured shift was compared for Ra.", "limits": "There is no silicon channel, gate metal or fixed charge, and the layer was put at the interface by hand. The potentials have no explicit long-range electrostatics. PET-MAD's energies favour large dipoles more than r²SCAN's do, so it probably exaggerates differences between layers. The slab's free faces can set its gap. The melt's height is fixed by an assumed volume for each oxide, which the added thickness mostly repeats.", "note": "This is one small glass. Its step scatters from glass to glass by 0.6 to 1.2 V, depending on the layer, so only the mean of many is a prediction. A state's shares are of its weight inside VASP's PAW spheres, and another division would give other shares.", "zero_of_the_shifts": "The blank only adds HfO₂ to HfO₂, which should shift nothing, yet its vacuum step lies 0.26 ± 0.05 V from that of the stack with no layer, for an unknown cause. So the zero of these shifts is unsure by about that much, and those from the blank were mostly more negative than the measured ones.", "threshold_shift_of_all_cells_V": {"mean": -0.665, "standard_error": 0.073, "cells": 128, "mean_from_the_stack_with_no_layer": -0.4}, "r2SCAN": {"vacuum_step_hafnia_less_silica_eV": -2.104, "slab_gap_eV": 3.721, "highest_filled_state_shares": {"O": 0.98, "Si": 0.0, "Hf": 0.0, "Ra": 0.0, "Gd": 0.02}, "lowest_empty_state_shares": {"O": 0.14, "Si": 0.0, "Hf": 0.86, "Ra": 0.0, "Gd": 0.0}, "threshold_shift_V": 0.101, "largest_force_left_eV_per_angstrom": 0.1, "dopants": {"Gd": {"effective_coordination_number": 5.2, "oxygen_bond_angstrom": 2.296, "share_of_its_oxygens_on_Si": 0.54, "share_of_its_oxygens_on_Hf": 0.42}, "Ra": {"effective_coordination_number": 5.68, "oxygen_bond_angstrom": 2.781, "share_of_its_oxygens_on_Si": 0.45, "share_of_its_oxygens_on_Hf": 0.45}}, "Si_O_Si_bridges": 42, "oxygens_on_one_Si": 11, "O_O_bonds": 0}, "structure_from_the_learned_potentials": {"cell_angstrom": [10.5, 10.5, 30.0], "elements": "O O Si O Si Si Si O O O O Si O O O O O O O Si O Si O Si O Si Si O O Si O Si O O O O O Si O O Si O Si Si O O Si O O O O Si Si O O O Si O Si O O O O O O O O Si O Si Si O Hf O O Hf O Hf O O Hf O Hf O O O O O Hf Hf O O Hf O O O O Hf O O Hf O O O O O O O Hf Hf O O O O Hf O Hf O Hf Hf O O Hf Hf Hf O O Hf O O Hf O Hf O O O O Hf O Hf O O O O Ra Ra Gd O Gd O O O Gd O O O O O O Gd Gd O Gd", "tags": "0111000110110110100101010110110110111100010001011111101100011000100111012211111112222121122112112121121111221221212222211222112122222111221121211111111111111111111", "positions_angstrom": [[1.367, 3.552, 9.147], [0.536, 4.803, 11.393], [6.84, 4.938, 9.688], [8.938, 2.938, 12.684], [2.68, 0.043, 7.352], [1.785, 3.06, 7.651], [7.221, 2.867, 6.036], [6.836, 9.705, 14.297], [8.966, 9.515, 11.075], [1.906, 1.447, 7.584], [6.471, 9.328, 11.648], [2.119, 9.931, 12.706], [5.672, 4.278, 8.739], [1.08, 7.644, 15.58], [6.648, 2.983, 12.894], [3.459, 10.0, 8.698], [5.059, 1.939, 14.728], [0.466, 3.497, 6.726], [2.461, 7.602, 8.678], [0.34, 6.18, 12.18], [6.526, 1.433, 5.635], [2.035, 7.436, 14.338], [8.234, 2.994, 7.388], [7.527, 10.065, 10.666], [9.153, 5.465, 6.658], [5.018, 2.898, 13.416], [8.421, 6.498, 14.151], [6.089, 9.77, 6.869], [7.902, 4.919, 14.389], [6.58, 8.654, 13.12], [8.081, 5.749, 8.976], [10.412, 8.884, 10.897], [4.355, 2.129, 12.161], [5.876, 3.805, 6.249], [1.814, 2.573, 11.478], [0.685, 9.46, 12.21], [6.136, 5.791, 10.824], [1.758, 3.996, 10.648], [10.291, 7.312, 7.971], [7.688, 7.738, 7.446], [4.943, 3.433, 7.559], [8.393, 10.069, 17.136], [8.811, 6.591, 7.779], [9.366, 3.856, 6.506], [3.839, 0.305, 6.204], [3.784, 8.068, 10.782], [5.399, 0.698, 6.601], [3.094, 4.817, 10.765], [10.39, 7.284, 11.097], [4.511, 4.38, 13.616], [2.922, 0.058, 11.436], [4.821, 7.48, 14.995], [7.969, 3.381, 13.95], [5.242, 8.067, 8.659], [7.627, 3.674, 10.41], [3.368, 6.667, 14.929], [3.756, 8.474, 9.23], [8.5, 3.417, 5.116], [6.584, 8.789, 8.036], [7.53, 1.149, 11.052], [1.737, 6.648, 12.948], [1.533, 9.385, 7.055], [3.312, 3.668, 7.349], [7.314, 9.8, 9.085], [5.105, 7.926, 13.433], [0.505, 9.265, 9.448], [5.182, 1.82, 7.791], [2.866, 1.563, 12.077], [9.838, 6.103, 13.434], [7.75, 2.631, 11.568], [1.046, 8.33, 8.234], [2.252, 0.904, 13.53], [8.488, 9.634, 23.349], [4.99, 0.57, 24.877], [4.693, 6.334, 17.849], [1.471, 0.039, 19.236], [1.497, 9.165, 21.035], [5.026, 5.402, 19.654], [8.428, 9.437, 21.075], [5.037, 9.45, 21.177], [10.24, 2.657, 20.712], [10.235, 5.502, 23.068], [1.483, 4.383, 23.353], [3.238, 0.246, 23.065], [3.236, 5.494, 23.059], [10.268, 1.232, 18.911], [10.238, 0.251, 23.057], [6.729, 4.165, 19.256], [1.513, 5.126, 19.314], [6.737, 6.97, 24.45], [1.485, 0.568, 24.878], [3.478, 9.177, 19.052], [5.025, 0.239, 19.154], [1.483, 3.01, 24.828], [8.836, 6.704, 17.955], [10.168, 3.992, 19.097], [4.982, 3.012, 24.831], [8.566, 5.52, 19.6], [3.235, 2.968, 22.871], [2.251, 2.273, 16.246], [6.791, 2.722, 20.671], [8.484, 5.822, 24.884], [8.532, 1.569, 20.805], [3.367, 4.038, 19.231], [2.757, 6.675, 19.697], [1.426, 1.496, 20.876], [10.236, 8.225, 22.871], [6.736, 8.223, 22.867], [6.699, 8.065, 20.767], [10.237, 6.972, 24.456], [4.987, 5.82, 24.873], [6.628, 9.21, 19.041], [10.238, 2.975, 22.87], [8.536, 4.1, 21.21], [3.237, 6.967, 24.446], [3.237, 8.219, 22.862], [10.238, 1.718, 24.451], [6.738, 0.251, 23.06], [6.738, 1.716, 24.455], [3.224, 2.629, 20.716], [10.163, 9.148, 19.093], [8.488, 0.568, 24.877], [1.486, 9.633, 23.349], [3.237, 1.717, 24.456], [10.085, 8.097, 20.808], [4.985, 4.072, 21.258], [8.486, 8.264, 24.823], [3.409, 8.184, 20.805], [4.986, 8.262, 24.821], [8.489, 3.01, 24.825], [4.986, 4.379, 23.352], [6.738, 5.498, 23.061], [8.487, 4.385, 23.355], [3.138, 1.224, 19.1], [1.743, 5.547, 17.414], [8.416, 6.911, 21.086], [1.489, 8.262, 24.822], [4.988, 9.633, 23.349], [5.034, 1.609, 20.725], [8.458, 0.107, 19.226], [1.489, 5.821, 24.879], [1.599, 9.82, 17.28], [6.732, 2.972, 22.874], [0.08, 6.385, 20.0], [4.127, 4.082, 16.332], [10.427, 2.995, 16.598], [9.949, 8.387, 16.9], [6.854, 1.336, 18.969], [6.773, 0.637, 15.865], [4.984, 6.882, 21.048], [1.5, 4.046, 21.163], [7.597, 7.381, 13.068], [2.898, 7.545, 17.458], [4.501, 8.636, 16.092], [5.979, 6.524, 15.494], [4.981, 0.584, 17.157], [8.015, 2.412, 15.209], [6.742, 6.584, 19.34], [2.592, 8.935, 13.89], [6.777, 7.444, 17.304], [4.313, 6.211, 11.763], [8.585, 7.366, 15.483], [3.118, 0.437, 15.907]]}, "structure_after_r2SCAN": {"cell_angstrom": [10.5, 10.5, 30.0], "elements": "O O Si O Si Si Si O O O O Si O O O O O O O Si O Si O Si O Si Si O O Si O Si O O O O O Si O O Si O Si Si O O Si O O O O Si Si O O O Si O Si O O O O O O O O Si O Si Si O Hf O O Hf O Hf O O Hf O Hf O O O O O Hf Hf O O Hf O O O O Hf O O Hf O O O O O O O Hf Hf O O O O Hf O Hf O Hf Hf O O Hf Hf Hf O O Hf O O Hf O Hf O O O O Hf O Hf O O O O Ra Ra Gd O Gd O O O Gd O O O O O O Gd Gd O Gd", "tags": "0111000110110110100101010110110110111100010001011111101100011000100111012211111112222121122112112121121111221221212222211222112122222111221121211111111111111111111", "positions_angstrom": [[1.367, 3.552, 9.147], [0.618, 4.82, 11.39], [6.852, 4.93, 9.677], [9.046, 2.966, 12.594], [2.68, 0.043, 7.352], [1.785, 3.06, 7.651], [7.221, 2.867, 6.036], [7.01, 9.765, 14.226], [9.013, 9.518, 11.101], [1.906, 1.447, 7.584], [6.516, 9.352, 11.612], [2.291, 9.935, 12.582], [5.672, 4.278, 8.739], [1.252, 7.756, 15.473], [6.764, 3.008, 12.869], [3.459, 10.0, 8.698], [5.149, 2.012, 14.686], [0.466, 3.497, 6.726], [2.461, 7.602, 8.678], [0.466, 6.201, 12.172], [6.526, 1.433, 5.635], [2.221, 7.48, 14.261], [8.234, 2.994, 7.388], [7.585, 10.078, 10.647], [9.153, 5.465, 6.658], [5.125, 2.95, 13.363], [8.551, 6.551, 14.113], [6.089, 9.77, 6.869], [8.04, 4.971, 14.285], [6.722, 8.693, 13.075], [8.081, 5.749, 8.976], [10.466, 8.906, 10.915], [4.491, 2.168, 12.094], [5.876, 3.805, 6.249], [1.925, 2.623, 11.478], [0.809, 9.508, 12.171], [6.181, 5.786, 10.828], [1.825, 4.02, 10.62], [10.291, 7.312, 7.971], [7.688, 7.738, 7.446], [4.943, 3.433, 7.559], [8.564, 10.164, 17.097], [8.811, 6.591, 7.779], [9.366, 3.856, 6.506], [3.839, 0.305, 6.204], [3.759, 8.114, 10.796], [5.399, 0.698, 6.601], [3.163, 4.843, 10.663], [10.494, 7.307, 11.108], [4.599, 4.43, 13.528], [3.028, 0.127, 11.305], [5.02, 7.486, 14.954], [8.108, 3.428, 13.877], [5.242, 8.067, 8.659], [7.651, 3.664, 10.359], [3.536, 6.73, 14.915], [3.756, 8.474, 9.23], [8.5, 3.417, 5.116], [6.584, 8.789, 8.036], [7.615, 1.159, 11.018], [1.893, 6.616, 12.918], [1.533, 9.385, 7.055], [3.312, 3.668, 7.349], [7.314, 9.8, 9.085], [5.28, 7.933, 13.402], [0.505, 9.265, 9.448], [5.182, 1.82, 7.791], [3.001, 1.602, 12.011], [9.996, 6.165, 13.446], [7.833, 2.641, 11.519], [1.046, 8.33, 8.234], [2.431, 0.893, 13.451], [8.707, 9.767, 23.257], [5.209, 0.702, 24.784], [4.914, 6.43, 17.821], [1.615, 0.202, 19.162], [1.716, 9.326, 20.94], [5.269, 5.526, 19.595], [8.638, 9.587, 21.014], [5.256, 9.595, 21.127], [10.436, 2.801, 20.628], [10.455, 5.635, 22.975], [1.703, 4.516, 23.261], [3.457, 0.379, 22.972], [3.456, 5.626, 22.966], [10.454, 1.382, 18.851], [10.457, 0.384, 22.964], [6.954, 4.286, 19.182], [1.728, 5.273, 19.286], [6.957, 7.102, 24.357], [1.705, 0.701, 24.785], [3.811, 9.266, 18.966], [5.227, 0.371, 19.09], [1.703, 3.143, 24.735], [9.076, 6.858, 17.954], [10.383, 4.157, 19.061], [5.202, 3.144, 24.739], [8.807, 5.672, 19.574], [3.455, 3.1, 22.779], [2.346, 2.364, 16.215], [6.996, 2.852, 20.589], [8.704, 5.954, 24.791], [8.735, 1.717, 20.73], [3.573, 4.171, 19.185], [2.923, 6.837, 19.642], [1.61, 1.653, 20.799], [10.456, 8.358, 22.778], [6.956, 8.356, 22.774], [6.911, 8.203, 20.693], [10.457, 7.105, 24.363], [5.206, 5.953, 24.78], [6.842, 9.346, 18.997], [10.457, 3.108, 22.777], [8.745, 4.244, 21.147], [3.457, 7.099, 24.354], [3.456, 8.352, 22.77], [10.458, 1.851, 24.359], [6.958, 0.383, 22.967], [6.957, 1.849, 24.362], [3.423, 2.752, 20.641], [10.347, 9.312, 19.039], [8.708, 0.701, 24.785], [1.706, 9.766, 23.256], [3.457, 1.849, 24.363], [10.296, 8.251, 20.732], [5.217, 4.213, 21.188], [8.706, 8.396, 24.73], [3.63, 8.338, 20.713], [5.206, 8.394, 24.728], [8.708, 3.143, 24.733], [5.206, 4.511, 23.26], [6.957, 5.631, 22.969], [8.707, 4.518, 23.262], [3.334, 1.306, 19.092], [1.894, 5.658, 17.377], [8.638, 7.082, 21.022], [1.709, 8.395, 24.729], [5.208, 9.765, 23.256], [5.243, 1.767, 20.642], [8.658, 0.247, 19.162], [1.708, 5.954, 24.786], [1.826, 9.865, 17.278], [6.951, 3.104, 22.782], [0.305, 6.522, 19.999], [4.25, 4.202, 16.314], [10.613, 3.435, 16.486], [10.142, 8.51, 16.834], [7.059, 1.467, 18.912], [6.961, 0.716, 15.819], [5.188, 7.038, 20.942], [1.717, 4.181, 21.101], [7.774, 7.449, 13.01], [3.101, 7.682, 17.394], [4.793, 8.67, 16.044], [6.152, 6.491, 15.436], [5.154, 0.719, 17.119], [8.211, 2.498, 15.16], [6.975, 6.694, 19.312], [2.81, 8.921, 13.722], [6.961, 7.544, 17.229], [4.351, 6.215, 11.77], [8.713, 7.395, 15.465], [3.291, 0.59, 15.828]]}, "run_times": ["melt and quench of 2 cells with the learned potential PET-MAD, 64 runs (163 atoms): 2,218 to 5,334 s each on 4 vCPUs (AMD EPYC, Intel Xeon).", "r²SCAN relaxation in VASP, 128 runs (163 atoms): 1,166 to 4,806 s each on 16 vCPUs (AMD EPYC, Intel Xeon).", "HSE06 single point in VASP, 4 runs (163 atoms): 1,309 to 2,585 s each on 16 vCPUs (AMD EPYC, Intel Xeon)."]}